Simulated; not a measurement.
{"formula": "Na2ZnGe2Se6", "space_group": "I4/mcm", "property": "the gap in a hybrid made for molecules, with unscreened exchange at long range", "method": {"name": "a long-range corrected hybrid, starting from the crystal as relaxed in r²SCAN+rVV10", "program": "dft", "settings": {"hybrid": "LC-wPBE"}, "run_in": "LC-ωPBE", "as_run": ["The DFT code calculated the crystal as relaxed in r²SCAN+rVV10, with no atom moved, in LC-ωPBE, which has no exact exchange at short range and 100% at long range, on PBE."], "in_general": "CAM-B3LYP (Yanai et al., 2004) and LC-ωPBE (Vydrov and Scuseria, 2006) lack a crystal's screening. Spin–orbit coupling and zero-point motion are left out. Allowing for those, in our tests CAM-B3LYP's gaps were 1 to 3 eV too wide in semiconductors and main-group oxides, and LC-ωPBE's 4 to 5, reaching 5 and 7 with partly filled d shells. CAM-B3LYP was within about 1 eV in alkali halides and alkaline-earth fluorides. The DFT code gives the levels and the moments. Our own scripts find the band edges, taking levels between the k-mesh's points from a like hybrid of shorter range."}, "notes": ["The DFT code calculated the crystal as relaxed in r²SCAN+rVV10, with no atom moved, in LC-ωPBE, which has no exact exchange at short range and 100% at long range, on PBE."], "values": {"band_gap_by_LC-ωPBE_in_eV": 6.91}, "structure": {"cell": {"a": 7.745, "c": 18.72}, "sites": [["Na", "8f", 0, 0, 0.1163], ["Zn", "4b", 0, 0.5, 0.25], ["Ge", "8g", 0, 0.5, 0.0857], ["Se", "8h", 0.164, 0.664, 0], ["Se", "16l", 0.1691, 0.6691, 0.3379]], "relaxed_in": "r²SCAN+rVV10", "starting_structure": "a measured one from the Crystallography Open Database"}, "notes_on_the_results": {"notes": ["Band gap (LC-ωPBE): 6.91 eV, indirect, from a point near k = (0.22, 0.22, 0) to the zone-boundary point k = (0, 0, 1). The least direct gap is 7.24 eV, at the zone-boundary point k = (0, 0, 1). r²SCAN+rVV10's own gap is 1.62 eV, and its least direct gap is 1.74 eV. Here k is in the reciprocal axes of the conventional cell."]}, "run_times": {"this_calculation": ["LC-ωPBE single point (22 atoms, 3×3×3 k-mesh): 5.2 min on 16 vCPUs (AMD EPYC).", "The DFT code, double-range-separated hybrid single point with band energies (22 atoms, 3×3×3 k-mesh, bands at 7 k-points): 5.3 min on 16 vCPUs (AMD EPYC).", "Together these used 2.8 vCPU-hours."]}}